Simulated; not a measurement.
{"formula": "Sr2PtGa4Sn2", "space_group": "I4/mmm", "property": "electric field gradients and quadrupole couplings", "method": {"name": "r²SCAN", "program": "dft", "known_error": "These runs use's own PAW data, which differ from the ground state's."}, "notes": ["The gradients are for atoms at rest. Vzz is the tensor's principal value of largest size. A coupling is the size of eQVzz/h, for the isotope's tabulated quadrupole moment Q (Stone, IAEA, INDC(NDS)-0833, 2021).", "Spin–orbit coupling is left out, which can move the gradients at and beside Pt and Sn. In our tests it moved some heavy elements' by next to nothing, and Bi's in Bi₂Se₃ by over half.", "We haven't compared a gradient at Pt with measurement, so the known error doesn't cover it."], "caution": "Some of these results are doubtful; see the notes after them.", "structure": {"cell": {"a": 6.622, "c": 9.442}, "sites": [["Sr", "4d", 0, 0.5, 0.25], ["Pt", "2a", 0, 0, 0], ["Ga", "8h", 0.2777, 0.2777, 0], ["Sn", "4e", 0, 0, 0.2914]], "relaxed_in": "r²SCAN", "starting_structure": "a calculated one from the Alexandria database"}, "values": {"sites": {"Sr": {"Vzz_1e21_V_per_m2": -0.59, "asymmetry": 0.0, "isotope": "87Sr", "quadrupole_coupling_size_MHz": 4.32, "highest_NQR_line_MHz": 0.72}, "Pt": {"Vzz_1e21_V_per_m2": 2.36, "asymmetry": 0.0, "Vzz_axis": "along c (towards a neighbouring Sn)"}, "Ga": {"Vzz_1e21_V_per_m2": -3.7, "asymmetry": 0.61, "isotope": "69Ga", "quadrupole_coupling_size_MHz": 15.3, "highest_NQR_line_MHz": 8.11}, "Sn": {"Vzz_1e21_V_per_m2": 1.17, "asymmetry": 0.0}}}, "ground_state": {"method": "r²SCAN", "program": "dft", "energy_above_hull_meV_per_atom": 134, "magnetic_order": "none"}, "notes_on_the_results": {"notes": ["At Pt, a coarser mesh of k-points changes the gradient by 22%.", "By Löwdin's projections in the DFT code, Pt's d orbitals hold 8.99 electrons, and dxy + dx²−y² − (dxz + dyz)/2 − dz² is −0.02, with z along the axis of Vzz. These counts move charge from anions to cations, so they compare only between sites with like neighbours, and to about 0.03 electron. A positive imbalance makes Vzz more positive, but uneven p orbitals, which aren't counted, often outweigh it.", "The gradient at Pt is what is left of large parts that cancel.", "At Sr, Ga and Sn, a coarser mesh of k-points may change the gradient by up to a quarter, or by 0.04 × 10²¹ V/m² where it is small."]}, "run_times": {"this_property": ["r²SCAN single point with electric field gradients (9 atoms, 2,025 k-points): 53 s on 4 vCPUs (Intel Xeon).", "r²SCAN single point with electric field gradients on a coarser k-mesh as a check (9 atoms, 10×10×10 k-mesh): 48 s on 4 vCPUs (Intel Xeon).", "r²SCAN single point (9 atoms, 432 k-points): 24 s on 4 vCPUs (AMD EPYC).", "Together these used 8.3 vCPU-minutes."]}}